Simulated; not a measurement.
{"formula": "TaRuAs", "space_group": "F-43m", "property": "surface energy and band edges", "of": {"face": "(1 0 0)", "terminations": ["Ru, with TaAs at 1.48 Å beneath it as cut", "TaAs, with Ru at 1.48 Å beneath it as cut"]}, "method": {"name": "r²SCAN on a slab", "program": "dft"}, "notes": ["The cut breaks 11.4 Ru–As (2.57 Å), 11.4 Ta–As (2.97 Å) and 11.4 Ta–Ru (2.57 Å) bonds per nm², for the two new faces together.", "The slab's two sides differ, so its energy and stress are their means, and any pair of numbers is in the order of the terminations.", "The slab is bare and stoichiometric. A learned potential (PET-OMat) chose its cut.", "The values leave out spin–orbit coupling."], "caution": "Some of these results are doubtful; see the notes after them.", "structure": {"cell": {"a": 5.934}, "sites": [["Ta", "4a", 0, 0, 0], ["Ru", "4c", 0.25, 0.25, 0.25], ["As", "4b", 0.5, 0.5, 0.5]], "relaxed_in": "r²SCAN", "starting_structure": "a calculated one from the Alexandria database", "slab": {"atoms": 42, "thickness_A": 20.8, "surface_cell": {"a": 4.2, "b": 8.39, "gamma": 90.0}}}, "values": {"mean_surface_energy_J_per_m2": null, "ionisation_energy_eV": null, "electron_affinity_eV": null}, "ground_state": {"method": "r²SCAN", "program": "dft", "energy_above_hull_meV_per_atom": 0, "magnetic_order": "none"}, "notes_on_the_results": {"notes": ["As cut, the slab has an electric field inside, from a polar cut or from charge that passes between its sides, and it wasn't relaxed. Another termination of this face needn't have one. Such a field tilts a slab's levels, and makes its energy depend on its thickness. So its figures are unreliable, and none is given as a value.", "The remaining notes are on the crystal's structure and ground state.", "At its size, the gap in r²SCAN is typically 20 to 40% too narrow, by our tests, and can be under half the real one."], "on_the_method": {"known_error": "None applies, since it gives no value."}}, "run_times": {"this_property": ["The learned potential PET-OMat, first guess at the structure, which DFT may not use (3 atoms): 11 s on 4 vCPUs (AMD EPYC).", "The learned potential PET-OMat, screening and relaxations of candidate slabs, 3 runs (at most 128 atoms): from 33 s (1 face) to 2.8 min (7 faces) on 16 vCPUs (AMD EPYC), summing to 4.0 min.", "r²SCAN single point, 11 runs: from 10 s (3 atoms, 490 k-points) to 99 s (6 atoms, 2,002 k-points) on 4 vCPUs (AMD EPYC), summing to 7.3 min.", "r²SCAN single point, 8 runs (cell with vacuum): from 19 s (21 atoms, 169 k-points) to 1.7 min (42 atoms, 100 k-points) on 16 vCPUs (AMD EPYC), summing to 6.8 min.", "r²SCAN relaxation in a fixed cell (15 atoms, 36 k-points, cell with vacuum, 5 steps): 24 s on 4 vCPUs (AMD EPYC).", "r²SCAN relaxation in a fixed cell, 8 runs (cell with vacuum): from 9 s (15 atoms, 81 k-points, 5 steps) to 44 s (30 atoms, 63 k-points, 4 steps) on 16 vCPUs (AMD EPYC), summing to 3.9 min.", "HSE06 single point with band energies (3 atoms, 7×7×7 k-mesh, bands at 4 k-points): 11 s on 16 vCPUs (AMD EPYC).", "r²SCAN single point with band energies (3 atoms, 7×7×7 k-mesh, bands at 1 k-point): 4 s on 4 vCPUs (AMD EPYC).", "HSE06 single point, 3 runs (cell with vacuum): from 35 s (15 atoms, 25 k-points) to 2.5 min (30 atoms, 16 k-points) on 16 vCPUs (AMD EPYC), summing to 4.6 min.", "Together these used 5.7 vCPU-hours.", "These runs were for 4 cuts of its faces together."]}}